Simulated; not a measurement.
{"material": "Ga0.75Sc0.25N with compensating vacancies on 4.17% of the cation sites and compensating vacancies on 4.17% of the N sites, stress-free", "wanted": "its permittivity, stiffness and piezoelectric constants", "series": ["Wurtzites with 2 anion vacancies and 2 cation vacancies, in a cell of 48 formula units, stress-free: the host changes", "Ga0.75Sc0.25N with n anion vacancies and n cation vacancies, in a cell of 48 formula units, stress-free: the number n changes"], "method": "Plane-wave PAW DFT in our DFT code, at 0 K, in a neutral periodic cell of 48 formula units, Ga34Sc12N46, with a smooth cutoff centred at 570 eV (510 in HSE06). Structures were searched with the learned potential PET-MAD, and relaxed on the forces of r²SCAN+rVV10. The cations are in one fixed quasi-random arrangement. Vacancies and guest anions are on the lowest sites that a search of the stress-free phase found. The cell's a and c are relaxed, and it keeps its hexagonal shape. Values in r²SCAN, PBEsol, LDA and HSE06 are each relaxed again in that functional, on its own lattice. Gaps are between the last filled and the first empty level on four k-points that include Γ, after a search for lower electronic states. Optical permittivities and Born charges are by perturbation theory, on k-points that our DFT code refines. The ions' harmonic response, the stiffness and the Berry phases are by finite differences on a shifted 2×2×2 k-mesh, and in HSE06 on those four points.", "definitions": "Permittivities are relative and at fixed strain, stiffnesses are at fixed field, and piezoelectric constants are the proper ones. All are those of one domain, with no part from moving walls, hopping defects or a change of phase. Axis 3 is c, from a cation to the anion that it bonds along c, and the tensors are averaged about it. d33f = e33/C33 and e31f = e31 − e33·C13/C33 are a clamped film's, kt² = e33²/(e33² + ε₀·ε33·C33), and the sound speed is the longitudinal one at open circuit. The effective polar frequency is that at which one vibration with all the Born charges' strength would give the ions' part of the permittivity. The shifts are means along axis 3, for a field or a strain along it, and linearity is tested only there. Coordinations are Hoppe's effective ones.", "known_errors": ["Mean errors of r²SCAN+rVV10 against measurements at room temperature, with marks that were set beforehand: undoped wurtzites' stiffness, 5% on 15 values (mark 10%); undoped wurtzites' piezoelectric constants, 17% on 6 values (mark 20%); undoped wurtzites' static permittivity, 8% on 5 values (mark 15%); d33 in wurtzite alloys other than AlScN, 57% on 4 values (mark 30%), which misses; their gain in d33, 37% on 6 changes with doping (mark 50%); wurtzites' optical permittivity, 12% on 11 values (mark 10%) and 37% on 5 changes with doping (mark 50%), which misses.", "For GaN alone, the sizes were off by these amounts: static permittivity +0 to +1% (2 values); stiffness −2 to +5% (5 values); optical permittivity +1% (1 value).", "Most alloys' measured values are films' or resonators', and laboratories differ by up to about half, so that error may not all be the method's. Strained films, GaN's piezoelectric constants and hosts other than AlN, GaN and ZnO weren't checked against measurements.", "Against denser k-meshes, in three alloys, the semilocal permittivities, stiffnesses and e33 moved by 0.2% at most, and the shears' e by under 2%.", "In 8 polar cells VASP, along our DFT code's patterns of shifts, differed on average by 12.6% in the ions' part of ε33, 1.2% in e33 and 0.3% in C33.", "In 12 nitride alloys, the standard deviation between two or three quasi-random arrangements was 0 to 8% in e33, 1 to 12% in d33f and 0 to 5% in ε33."], "phases": {"wurtzite": {"static_permittivity_33": {"r²SCAN+rVV10": 13.36, "r²SCAN": 13.34, "PBEsol": 14.14, "LDA": 13.85, "HSE06": 12.86}, "static_permittivity_11": {"r²SCAN+rVV10": 11.68, "r²SCAN": 11.53, "PBEsol": 12.19, "LDA": 12.04, "HSE06": 10.95}, "optical_permittivity_33": {"r²SCAN+rVV10": 5.88, "r²SCAN": 5.84, "PBEsol": 6.41, "LDA": 6.31, "HSE06": 5.4}, "optical_permittivity_11": {"r²SCAN+rVV10": 5.83, "r²SCAN": 5.79, "PBEsol": 6.34, "LDA": 6.26, "HSE06": 5.36}, "e33_C_per_m2": {"r²SCAN+rVV10": 0.82, "r²SCAN": 0.77, "PBEsol": 0.81, "LDA": 0.84, "HSE06": 0.79}, "e31_C_per_m2": {"r²SCAN+rVV10": -0.88, "r²SCAN": -0.81, "PBEsol": -0.86, "LDA": -0.95, "HSE06": -0.83}, "e15_C_per_m2": {"r²SCAN+rVV10": -0.54, "r²SCAN": -0.46, "PBEsol": -0.48, "LDA": -0.56, "HSE06": -0.46}, "d33_pm_per_V": {"r²SCAN+rVV10": 6.2, "r²SCAN": 5.7, "PBEsol": 6.5, "LDA": 6.7, "HSE06": 5.7}, "d31_pm_per_V": {"r²SCAN+rVV10": -4.0, "r²SCAN": -3.7, "PBEsol": -4.2, "LDA": -4.4, "HSE06": -3.7}, "d15_pm_per_V": {"r²SCAN+rVV10": -8.8, "r²SCAN": -7.4, "PBEsol": -8.2, "LDA": -9.4, "HSE06": -7.0}, "d33f_pm_per_V": {"r²SCAN+rVV10": 3.34, "r²SCAN": 3.16, "PBEsol": 3.49, "LDA": 3.49, "HSE06": 3.2}, "e31f_C_per_m2": {"r²SCAN+rVV10": -1.17, "r²SCAN": -1.08, "PBEsol": -1.15, "LDA": -1.26, "HSE06": -1.1}, "thickness_coupling_kt2_percent": {"r²SCAN+rVV10": 2.2, "r²SCAN": 2.0, "PBEsol": 2.2, "LDA": 2.3, "HSE06": 2.2}, "C33_GPa": {"r²SCAN+rVV10": 244, "r²SCAN": 245, "PBEsol": 231, "LDA": 240, "HSE06": 248}, "C11_GPa": {"r²SCAN+rVV10": 248, "r²SCAN": 250, "PBEsol": 237, "LDA": 245, "HSE06": 256}, "C12_GPa": {"r²SCAN+rVV10": 105, "r²SCAN": 104, "PBEsol": 101, "LDA": 106, "HSE06": 104}, "C13_GPa": {"r²SCAN+rVV10": 87, "r²SCAN": 86, "PBEsol": 84, "LDA": 88, "HSE06": 86}, "C44_GPa": {"r²SCAN+rVV10": 61, "r²SCAN": 63, "PBEsol": 58, "LDA": 59, "HSE06": 65}, "sound_speed_along_c_km_per_s": {"r²SCAN+rVV10": 6.95, "r²SCAN": 6.97, "PBEsol": 6.76, "LDA": 6.8, "HSE06": 7.03}, "gap_eV": {"r²SCAN+rVV10": 1.74, "r²SCAN": 1.77, "PBEsol": 1.43, "LDA": 1.49, "HSE06": 2.57}, "lattice_constants_A": {"r²SCAN+rVV10": [3.241, 5.216], "r²SCAN": [3.249, 5.232], "PBEsol": [3.244, 5.22], "LDA": [3.213, 5.17], "HSE06": [3.25, 5.228]}, "what_explains_them_in_r²SCAN+rVV10": {"c_over_a": 1.61, "mean_u": 0.3775, "least_and_most_buckling_of_a_column_A": [0.28, 0.78], "volume_per_cation_site_A3": 23.72, "density_g_per_cm3": 5.184, "by_element": {"Ga": {"coordination": 3.9, "bond_A": 1.946, "bader_charge_e": 1.63, "born_charge_11_33_e": [2.64, 2.73], "shift_against_N_pm_per_MV_per_cm": 0.32, "shift_against_N_pm_per_percent_of_strain": 0.56}, "Sc": {"coordination": 3.9, "bond_A": 2.094, "bader_charge_e": 1.9, "born_charge_11_33_e": [3.23, 3.26], "shift_against_N_pm_per_MV_per_cm": 0.45, "shift_against_N_pm_per_percent_of_strain": 1.6}, "N": {"coordination": 3.8, "bond_A": 1.973, "bader_charge_e": -1.7, "born_charge_11_33_e": [-2.8, -2.86]}}, "largest_shear_stress_that_the_held_shape_leaves_GPa": 1.2, "vacancies'_and_guest_anions'_sites": [{"what": "cation vacancy", "bonded_sites": ["N", "N", "N", "N"], "nearest_vacancy_A": 5.0}, {"what": "cation vacancy", "bonded_sites": ["N", "N", "vacancy", "vacancy"], "nearest_vacancy_A": 2.0}, {"what": "anion vacancy", "bonded_sites": ["Ga", "Sc", "Sc", "vacancy"], "nearest_vacancy_A": 2.0}, {"what": "anion vacancy", "bonded_sites": ["Ga", "Sc", "Sc", "vacancy"], "nearest_vacancy_A": 2.0}], "effective_polar_frequency_11_33_per_cm": [490, 444], "ions'_part_of_the_permittivity_33": {"linear": 7.47, "between fields of ±1 MV/cm": 7.48}, "with_the_ions_clamped": {"e33_C_per_m2": -0.81, "C33_GPa": 366}, "ions'_part_of_e33_C_per_m2": {"linear": 1.62, "between strains of ±0.5%": 1.62}}}}, "changes": {"from": "GaN with Sc on 25% of the cation sites, stress-free", "the wurtzite phase's static permittivity along c": {"r²SCAN+rVV10": 0.86, "r²SCAN": 0.77, "PBEsol": 0.93, "LDA": 1.03, "HSE06": 0.73, "methods_agree_on_the_sign": "yes"}, "the wurtzite phase's e33, in C/m²": {"r²SCAN+rVV10": -0.7, "r²SCAN": -0.66, "PBEsol": -0.67, "LDA": -0.74, "HSE06": -0.66, "methods_agree_on_the_sign": "yes"}, "the wurtzite phase's d33 with its plane clamped, in pm/V": {"r²SCAN+rVV10": -2.3, "r²SCAN": -2.14, "PBEsol": -2.29, "LDA": -2.38, "HSE06": -2.13, "methods_agree_on_the_sign": "yes"}, "the wurtzite phase's thickness coupling kt², in %": {"r²SCAN+rVV10": -5.0, "r²SCAN": -4.4, "PBEsol": -4.6, "LDA": -5.2, "HSE06": -4.5, "methods_agree_on_the_sign": "yes"}, "the wurtzite phase's C33, in GPa": {"r²SCAN+rVV10": -25, "r²SCAN": -25, "PBEsol": -25, "LDA": -29, "HSE06": -25, "methods_agree_on_the_sign": "yes"}}, "r²SCAN+rVV10_structure_of_the_wurtzite_phase": {"cell_A": [[9.722, 0.0, 0.0], [0.0, 11.226, 0.0], [0.0, 0.0, 10.433]], "fractional_positions": {"Ga": "0.1599 0.2279 0.0037; 0.9995 0.1596 0.2505; 0.1583 0.4116 0.2517; 0.9973 0.9998 0.5056; 0.1579 0.2525 0.5027; 0.9968 0.1669 0.7559; 0.1602 0.4177 0.7526; 0.0031 0.5042 0.9983; 0.9947 0.6661 0.2486; 0.1538 0.9201 0.2560; 0.9927 0.4989 0.5013; 0.1556 0.7487 0.4944; 0.9919 0.6648 0.7477; 0.1707 0.9113 0.7436; 0.3309 0.1725 0.2557; 0.4998 0.4105 0.2576; 0.5043 0.2493 0.5040; 0.3288 0.4526 0.0171; 0.5135 0.9205 0.2578; 0.5007 0.7439 0.4936; 0.5079 0.9153 0.6918; 0.8389 0.2675 0.9923; 0.6687 0.1624 0.2552; 0.6804 0.0017 0.4987; 0.8344 0.2503 0.5036; 0.6761 0.1626 0.7529; 0.8335 0.4185 0.7484; 0.6576 0.5025 0.9971; 0.8095 0.7391 0.9901; 0.8353 0.9099 0.2586; 0.6702 0.5017 0.4992; 0.8285 0.7460 0.4996; 0.6665 0.6672 0.7513; 0.8424 0.9106 0.7517", "Sc": "0.0653 0.8218 0.0110; 0.3644 0.9622 0.0203; 0.5113 0.2320 0.0011; 0.3306 0.9995 0.4718; 0.3286 0.1575 0.7488; 0.4985 0.4196 0.7448; 0.3229 0.6767 0.2304; 0.3242 0.5063 0.5014; 0.3194 0.6913 0.7765; 0.8328 0.0393 0.0328; 0.8307 0.4137 0.2441; 0.6508 0.6751 0.2285", "N": "0.9923 0.9968 0.1843; 0.1629 0.2458 0.1908; 0.9969 0.1638 0.4396; 0.1519 0.4141 0.4371; 0.0055 0.0013 0.6930; 0.1566 0.2544 0.6895; 0.9906 0.1682 0.9404; 0.1619 0.4058 0.9414; 0.0066 0.5037 0.1842; 0.1456 0.7619 0.1863; 0.9921 0.6621 0.4360; 0.1488 0.9121 0.4391; 0.9974 0.4998 0.6891; 0.1516 0.7496 0.6781; 0.9935 0.6619 0.9334; 0.2428 0.8581 0.9113; 0.3314 0.0021 0.2196; 0.5019 0.2454 0.2009; 0.3304 0.1824 0.4445; 0.5047 0.4155 0.4471; 0.3352 0.9885 0.6744; 0.5083 0.2407 0.6927; 0.3306 0.1396 0.9508; 0.4961 0.4112 0.9431; 0.3300 0.4864 0.1933; 0.4840 0.7751 0.1749; 0.3282 0.6786 0.4330; 0.5184 0.9131 0.4484; 0.3195 0.5132 0.7038; 0.5006 0.7480 0.6856; 0.6763 0.0006 0.1935; 0.8344 0.2371 0.1816; 0.6698 0.1662 0.4430; 0.8311 0.4139 0.4430; 0.6780 0.9981 0.6895; 0.8349 0.2509 0.6899; 0.6907 0.1611 0.9364; 0.8313 0.4264 0.9386; 0.6527 0.4949 0.1834; 0.8374 0.7517 0.1799; 0.6647 0.6644 0.4344; 0.8373 0.9126 0.4435; 0.6749 0.5048 0.6854; 0.8297 0.7487 0.6850; 0.6535 0.6598 0.9336; 0.8669 0.8921 0.9309"}}, "run_times": ["one phase's search with PET-MAD, and its r²SCAN+rVV10 relaxations in our DFT code, 2 runs (92 atoms): 1,662 to 1,890 s each on 8 vCPUs (Intel Xeon).", "r²SCAN+rVV10 relaxations and responses to fields and strains, for 1 phase, in our DFT code (92 atoms): 124 s on one H100.", "the phases relaxed again in r²SCAN, in our DFT code, with steps from PET-MAD (92 atoms): 88 s on 8 vCPUs (Intel Xeon).", "r²SCAN relaxations and responses to fields and strains, for 1 phase, in our DFT code (92 atoms): 81 s on one H100.", "the phases relaxed again in PBEsol, in our DFT code, with steps from PET-MAD (92 atoms): 73 s on 8 vCPUs (Intel Xeon).", "PBEsol relaxations and responses to fields and strains, for 1 phase, in our DFT code (92 atoms): 69 s on one H100.", "the phases relaxed again in LDA, in our DFT code, with steps from PET-MAD (92 atoms): 68 s on 8 vCPUs (Intel Xeon).", "LDA relaxations and responses to fields and strains, for 1 phase, in our DFT code (92 atoms): 60 s on one H100.", "HSE06 relaxations and responses to fields and strains, for 1 phase, in our DFT code (92 atoms): 224 s on one H100."]}